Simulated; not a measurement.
{"title": "First ligand exchange, on α-cristobalite SiO₂(101) with 4.9 single silanols per nm²: SiHMe₃ binds at O–H and loses H as H₂", "sort": "first ligand exchange", "process": "Steps of this sort occur in a precursor's half-cycle of atomic layer deposition. These molecules and this surface are one of many combinations that were calculated for comparison, and need not be a working process.", "equation": "O–H* + SiHMe₃ → O–SiMe₃* + H₂", "notation": "A star marks what is bound to the surface. Me is methyl.", "surface": "α-cristobalite SiO₂(101) with 4.9 single silanols per nm²", "molecules": ["SiHMe₃, trimethylsilane", "H₂, hydrogen"], "series": [{"series": "on several surfaces: SiHMe₃ binds at X–H and loses H as H₂", "what_changes": "the surface", "here": "α-cristobalite SiO₂(101) with 4.9 single silanols per nm²"}, {"series": "on α-cristobalite SiO₂(101) with 4.9 single silanols per nm²: SiMe₃L binds at O–H and loses L as HL", "what_changes": "the ligand L", "here": "H"}, {"series": "on α-cristobalite SiO₂(101) with 4.9 single silanols per nm²: a precursor of Si binds at O–H and loses H as H₂", "what_changes": "the rest of the precursor", "here": "SiHMe₃"}, {"series": "on α-cristobalite SiO₂(101) with 4.9 single silanols per nm²: SiHMe₃ binds at O–H and loses L as HL", "what_changes": "which ligand L reacts", "here": "H"}], "method": {"slab": "The slab was cut from the bulk crystal, with two sheets of tetrahedra. Its lowest layers are held at the bulk's places, and their cut bonds are capped with H. Its top was annealed with the learned potential PET-MAD-S 1.6, and r²SCAN+rVV10 then chose among several forms. The cell has r²SCAN+rVV10's own lattice constants. For this record DFT relaxed all but the 40 held atoms of the slab's 112 (Si₃₂H₁₆O₆₄), in a periodic cell of 12.86 by 12.86 Å at 99° (1.63 nm²) that is 25 Å high. Any DFT that went into making the slab beforehand, as for its lattice constants, was done in our DFT code, another plane-wave PAW code.", "dft": "Plane-wave PAW DFT in VASP 6.6.1, with a cutoff of 500 eV, the Γ point alone, Gaussian smearing of 0.01 eV and a dipole correction. Each gas is one molecule in a box, at the same cutoff. The PAW datasets are VASP's C_GW_new, H_GW, O_GW_new and Si, whose projectors are applied in real space on slabs. Structures were converged on r²SCAN+rVV10's own forces, to 0.03 eV/Å unless a doubt says otherwise, by our optimiser, in which a learned potential only chooses the next point. Each energy is then a single point from a fresh start, with its total moment held at a whole number. Where a closed shell on a slab had orbitals that polarise easily, or a narrow gap, a start with opposed moments was tried too, and a triplet if that won, if the gap was narrow or, in r²SCAN+rVV10, if one atom had filled and empty levels close together. A molecule with a small gap was tried at other total moments. Other methods began from r²SCAN+rVV10's moments, and on a slab kept an open shell's total. The lowest state is given, and that search can miss a lower one. The values in HSE06-D3(BJ), rev-vdW-DF2 and RPBE are such single points on r²SCAN+rVV10's structures, and not those methods' own minima or saddles. RPBE has no dispersion term, so can put a state that dispersion binds, as it does a large adsorbed molecule, far too high. Short launches in RPBE start each run, seed its spins, and print the charges of r²SCAN+rVV10's orbitals, which they then hold still. Their energies and forces, of which VASP can warn, aren't used.", "search": "Paths were searched with the potential PET-MAD (PET-MAD-S 1.6, learned from r²SCAN without spin), with D3(BJ) added. From 4 choices of reacting atoms it relaxed 224 poses with the bonds half made, tried to climb from 32 of them to saddles, and drove the bonds from 20 other starts, and found 52 paths, repeats included. The choices were of these sorts: at an OH bonded to one Si, with that group's own hydrogen; at an OH bonded to one Si, whose proton is passed on by an OH bonded to one Si. A second learned potential made 177 further searches for saddles and relaxed 200 poses of the adsorbed gas. 9 of the lowest paths were then tried in DFT. The record gives one that runs downhill from the gas if there is one, and otherwise the lowest, preferring those without side reactions. Each saddle has a negative curvature in DFT, and was followed down on both sides. A lower path, or another reaction altogether, may exist. Any barrier between the gas and the path's start wasn't searched for in DFT.", "clusters": "A value “on a cluster” is the slab's in HSE06-D3(BJ), plus the named method's less HSE06-D3(BJ)'s on C3H14OSi2, which is cut from each structure around the reacting atoms, with H on its 3 cut bonds. A gas is its own cluster. Those runs are PySCF's, all-electron and scalar-relativistic (X2C), with density fitting and no counterpoise correction. The functionals are in x2c-TZVPPall with added diffuse functions, and the VV10 and rVV10 terms are evaluated on densities that were converged without them. CCSD(T) is on restricted Hartree–Fock orbitals in x2c-TZVPPall, with a frozen core, and without the empty natural orbitals that MP2 and HSE06 hardly fill. MP2 adds those orbitals and the step to x2c-QZVPPall with diffuse functions, without extrapolating. Whatever the cluster leaves out, such as most of a molecule's binding by dispersion, stays the hybrid's. As a test of the cut, the change from r²SCAN+rVV10 to HSE06-D3(BJ) in the barrier differs by 0.03 eV between cluster and slab, or 2% of that value. In six other cases, ωB97M-V's values on a cluster lay a mean 0.07 eV (6%) from its values on the whole slab in our DFT code, mostly binding more, and 0.19 eV (25%) for one adsorption.", "zero_point_terms": "They are harmonic, from the vibrations of 17 atoms at and around the reacting bonds, with all the others held. Each is for r²SCAN+rVV10's own states, and needn't suit a method whose value is between others. DFT's are from central differences of 0.03 Å, which soften the turning of an X–H, so that a free H₂'s or HF's reads up to about 200i cm⁻¹. "}, "known_errors": ["This sort of step missed our check against measurements. Against 4 measured apparent activation energies, of silanes with silica's OH and of water with Al–CH₃, with zero-point terms added, r²SCAN+rVV10 was off by 0.27 eV on average (31% of their mean size), and too low in 2. On the same structures the error was 0.26 eV (30%) in HSE06-D3(BJ), 0.28 eV (33%) in rev-vdW-DF2, 0.48 eV (56%) in RPBE. Of 5 differences over 0.3 eV between those cases, r²SCAN+rVV10 had the right sign in 3, and was off by 0.45 eV (55%) on average. One reference was measured in supercritical CO₂, and one is our slope through two measured rates. No barrier of a metal precursor, or on a nitride, was checked. As a rough test of energies, one molecule's ligand exchanges in r²SCAN+rVV10 released this share of a whole cycle's measured heat, which includes the film's condensation: 72% for Al₂O₃. These checks, and any counts of repeated searches, are from calculations in our DFT code, another code. On our DFT code's structures for 81 cases, VASP's barriers and energies differed from that code's by a mean 0.016 eV in r²SCAN+rVV10 (1.4% of their mean size), by 0.009 eV or less in HSE06-D3(BJ) and RPBE (under 1%), and by 0.031 eV in rev-vdW-DF2 (3%). In the 38 quickest of 64 cases that were repeated whole, r²SCAN+rVV10's values differed by a median 0.013 eV (1%). But three of those searches ended with another path or site, and had values up to fourfold, or 1.5 eV, apart.", "In 97 random steps of this kind, searched with one potential, a second search with twice the tries found a path more than 0.1 eV lower, or one with no barrier, in 16, where barriers averaged 0.9 eV. Three slower ones hadn't ended, and neither search can find a mechanism that wasn't among its routes.", "In our DFT code, a finer k-mesh moved barriers and reaction energies by under 0.01 eV on average (under 1%), and by 0.17 eV at most.", "Energies are electronic ones, extrapolated to no smearing, with no zero-point, thermal or entropy terms and no spin–orbit coupling. They hold for this slab and coverage, and the slab's size wasn't varied for this case."], "reacting_bonds": {"site_and_mechanism": "at an OH bonded to one Si, with that group's own hydrogen", "bonds_to_form": ["H102–H114", "Si113–O98"], "bonds_to_break": ["O98–H102", "Si113–H114"]}, "outcome": "One saddle was found on the path.", "values": [{"quantity": "barrier", "definition": "The energy of the saddle less that of the path's start.", "eV": {"r²SCAN+rVV10": 1.6, "CCSD(T) on a cluster": 1.8, "HSE06-D3(BJ)": 1.72, "rev-vdW-DF2": 1.53, "RPBE": 1.77, "ωB97M-V on a cluster": 1.73}, "agreement": "The slab's 3 methods with dispersion span 0.19 eV, or 12% of r²SCAN+rVV10's value.", "zero_point_term_to_add_eV": {"r²SCAN+rVV10": -0.09}}, {"quantity": "saddle's energy from the gas", "definition": "The energy of the saddle less that of the reactants apart. It's negative where the saddle lies below the gas's level.", "eV": {"r²SCAN+rVV10": 1.17, "CCSD(T) on a cluster": 1.37, "HSE06-D3(BJ)": 1.22, "rev-vdW-DF2": 1.13, "RPBE": 1.93, "ωB97M-V on a cluster": 1.28}, "agreement": "The slab's 3 methods with dispersion agree on the sign, and span 0.09 eV, or 8% of r²SCAN+rVV10's value. RPBE, without dispersion, has the same sign as r²SCAN+rVV10.", "zero_point_term_to_add_eV": {"r²SCAN+rVV10": -0.07}}, {"quantity": "reverse barrier", "definition": "The energy of the saddle less that of the path's end.", "eV": {"r²SCAN+rVV10": 2.61, "CCSD(T) on a cluster": 2.89, "HSE06-D3(BJ)": 2.65, "rev-vdW-DF2": 2.5, "RPBE": 2.56, "ωB97M-V on a cluster": 2.79}, "agreement": "The slab's 3 methods with dispersion span 0.15 eV, or 6% of r²SCAN+rVV10's value.", "zero_point_term_to_add_eV": {"r²SCAN+rVV10": 0.09}}, {"quantity": "largest rise", "definition": "Each method's own largest rise from one state to a later one, between the reactants and the products, among the states that it calculated. In r²SCAN+rVV10 it's from the path's start to the saddle.", "eV": {"r²SCAN+rVV10": 1.6, "CCSD(T) on a cluster": 1.8, "HSE06-D3(BJ)": 1.72, "rev-vdW-DF2": 1.53, "RPBE": 1.93, "ωB97M-V on a cluster": 1.73}, "agreement": "The slab's 3 methods with dispersion span 0.19 eV, or 12% of r²SCAN+rVV10's value.", "zero_point_term_to_add_eV": {"r²SCAN+rVV10": -0.09}}, {"quantity": "adsorption energy", "definition": "The energy of the path's start less that of the reactants apart. It's negative where the gas binds, before it reacts. Only places near the reacting sites were searched.", "eV": {"r²SCAN+rVV10": -0.43, "CCSD(T) on a cluster": -0.44, "HSE06-D3(BJ)": -0.49, "rev-vdW-DF2": -0.4, "RPBE": 0.16, "ωB97M-V on a cluster": -0.45}, "agreement": "The slab's 3 methods with dispersion agree on the sign, and span 0.09 eV, or 21% of r²SCAN+rVV10's value. RPBE, without dispersion, has the opposite sign to r²SCAN+rVV10.", "zero_point_term_to_add_eV": {"r²SCAN+rVV10": 0.02}}, {"quantity": "reaction energy", "definition": "The energy of the products apart less that of the reactants apart. It's negative where the step releases energy. The surface after was relaxed from this path's end, and may not be in its lowest form.", "eV": {"r²SCAN+rVV10": -1.37, "CCSD(T) on a cluster": -1.44, "HSE06-D3(BJ)": -1.34, "rev-vdW-DF2": -1.3, "RPBE": -0.66, "ωB97M-V on a cluster": -1.42}, "agreement": "The slab's 3 methods with dispersion agree on the sign, and span 0.07 eV, or 5% of r²SCAN+rVV10's value. RPBE, without dispersion, has the same sign as r²SCAN+rVV10.", "zero_point_term_to_add_eV": {"r²SCAN+rVV10": -0.19}}, {"quantity": "reaction energy before anything leaves", "definition": "The energy of the path's end less that of the reactants apart.", "eV": {"r²SCAN+rVV10": -1.44, "CCSD(T) on a cluster": -1.52, "HSE06-D3(BJ)": -1.42, "rev-vdW-DF2": -1.38, "RPBE": -0.62, "ωB97M-V on a cluster": -1.5}, "agreement": "The slab's 3 methods with dispersion agree on the sign, and span 0.06 eV, or 4% of r²SCAN+rVV10's value. RPBE, without dispersion, has the same sign as r²SCAN+rVV10.", "zero_point_term_to_add_eV": {"r²SCAN+rVV10": -0.16}}, {"quantity": "desorption energy of what leaves", "definition": "The energy of the products apart less that of the path's end. It includes the surface's relaxation afterwards, and no barrier to it was searched for.", "eV": {"r²SCAN+rVV10": 0.07, "CCSD(T) on a cluster": 0.08, "HSE06-D3(BJ)": 0.09, "rev-vdW-DF2": 0.08, "RPBE": -0.03, "ωB97M-V on a cluster": 0.08}, "agreement": "The slab's 3 methods with dispersion agree on the sign, and span 0.02 eV.", "zero_point_term_to_add_eV": {"r²SCAN+rVV10": -0.04}}], "rate_constants": {"about": "log₁₀ of rates in s⁻¹ over one saddle at one site, by harmonic transition-state theory. Each takes its method's energies, and r²SCAN+rVV10's quantum vibrations of the atoms that the zero-point terms cover, with those under 50 cm⁻¹ raised to that. The spread is that of the methods with dispersion. It isn't the whole error, since tunnelling, other paths, anharmonic motion and the other atoms' entropy are left out. None is given where a barrier is too low for the theory, or from a molecule that the method binds by under 3kT. They haven't been checked against measurements, and aren't rates of growth or etching.", "tables": [{"of": "From the gas over the saddle. It's for a free site and an ideal gas at 1 Torr, and holds while adsorbed molecules mostly desorb again. None is given where they would mostly fill the site.", "rates": [{"celsius": 100, "log10_per_second": {"r²SCAN+rVV10": -14.4, "CCSD(T) on a cluster": -17.1, "HSE06-D3(BJ)": -15.1, "rev-vdW-DF2": -13.9, "RPBE": -24.8, "ωB97M-V on a cluster": -16.0}, "spread_in_decades": 3.2}, {"celsius": 200, "log10_per_second": {"r²SCAN+rVV10": -11.2, "CCSD(T) on a cluster": -13.3, "HSE06-D3(BJ)": -11.7, "rev-vdW-DF2": -10.7, "RPBE": -19.3, "ωB97M-V on a cluster": -12.4}, "spread_in_decades": 2.6}, {"celsius": 300, "log10_per_second": {"r²SCAN+rVV10": -9.0, "CCSD(T) on a cluster": -10.7, "HSE06-D3(BJ)": -9.5, "rev-vdW-DF2": -8.6, "RPBE": -15.7, "ωB97M-V on a cluster": -10.0}, "spread_in_decades": 2.1}, {"celsius": 400, "log10_per_second": {"r²SCAN+rVV10": -7.5, "CCSD(T) on a cluster": -8.9, "HSE06-D3(BJ)": -7.8, "rev-vdW-DF2": -7.1, "RPBE": -13.2, "ωB97M-V on a cluster": -8.3}, "spread_in_decades": 1.8}]}, {"of": "From the path's start over the saddle. The molecule can desorb instead, so this doesn't rank gases by how readily they react.", "rates": [{"celsius": 100, "log10_per_second": {"r²SCAN+rVV10": -8.7, "CCSD(T) on a cluster": -11.4, "HSE06-D3(BJ)": -10.2, "rev-vdW-DF2": -7.7, "RPBE": null, "ωB97M-V on a cluster": -10.5}, "spread_in_decades": 3.7}, {"celsius": 200, "log10_per_second": {"r²SCAN+rVV10": -4.4, "CCSD(T) on a cluster": -6.5, "HSE06-D3(BJ)": -5.6, "rev-vdW-DF2": -3.6, "RPBE": null, "ωB97M-V on a cluster": -5.8}, "spread_in_decades": 2.9}, {"celsius": 300, "log10_per_second": {"r²SCAN+rVV10": -1.6, "CCSD(T) on a cluster": -3.3, "HSE06-D3(BJ)": -2.6, "rev-vdW-DF2": -0.9, "RPBE": null, "ωB97M-V on a cluster": -2.7}, "spread_in_decades": 2.4}, {"celsius": 400, "log10_per_second": {"r²SCAN+rVV10": 0.4, "CCSD(T) on a cluster": -1.1, "HSE06-D3(BJ)": -0.4, "rev-vdW-DF2": 1.0, "RPBE": null, "ωB97M-V on a cluster": -0.6}, "spread_in_decades": 2.1}]}]}, "notes": ["A separate search over sites and conformers found no product of this equation alone that lies more than 0.05 eV below this path's.", "HSE06-D3(BJ)'s exact exchange is on VASP's coarser grid (PRECFOCK = Fast). "], "states": {"about": "All of these are r²SCAN+rVV10's, unless a key names another method. An atom's number is its place in the cell, and a bonded neighbour is any atom within about 1.3 times the sum of the covalent radii, which at a saddle can be a mere contact. Energies count from the surface before the step, with any arriving gas far away. An imaginary wavenumber is from DFT's curvature along a direction that the optimiser's model gave, so its size is roughly a lower limit. Stiff vibrations are the harmonic ones above 1300 cm⁻¹, of the atoms around the reacting bonds alone. A slab's gap and edges are those of the whole thin slab at its k-points, surface states and underside included, so they aren't the material's own. Where a molecule has no bound empty level, its LUMO is a state of its box. The dipole is the whole cell's, and is positive where its positive end is on top. Bader's charges are from VASP's smooth valence density, in basins that critic2 found, and in tests lay up to 0.23 e from those of our DFT code (about 6% of Si's, and 10% of H's). ", "in_order": [{"state": "the surface before the step", "is": "a minimum", "lengths_Å": {"O98–H102": 0.97}, "stiff_vibrations_per_cm": [3705], "bonded_neighbours_Å": {"O98": "H102 0.97, Si74 1.63", "H102": "O98 0.97"}, "bader_charges_e": {"O98": -1.49, "H102": 0.69}, "gap_eV": {"r²SCAN+rVV10": 6.71, "HSE06-D3(BJ)": 7.75}, "band_edges_from_the_vacuum_eV": {"r²SCAN+rVV10": {"highest_filled": -8.31, "lowest_empty": -1.59}, "HSE06-D3(BJ)": {"highest_filled": -9.19, "lowest_empty": -1.44}}, "dipole_e_Å": -0.1}, {"state": "the arriving gas", "is": "a molecule of SiC₃H₁₀", "lengths_Å": {"Si113–H114": 1.49}, "bonded_neighbours_Å": {"Si113": "H114 1.49, C119 1.87, C123 1.87, C115 1.87", "H114": "Si113 1.49"}, "bader_charges_e": {"Si113": 2.76, "H114": -0.69}, "homo_lumo_gap_eV": {"r²SCAN+rVV10": 7.34, "HSE06-D3(BJ)": 7.67}}, {"state": "the path's start", "is": "a minimum", "energy_eV": -0.43, "lengths_Å": {"H102–H114": 1.66, "Si113–O98": 3.53, "O98–H102": 0.97, "Si113–H114": 1.51}, "bonded_neighbours_Å": {"O98": "H102 0.97, Si74 1.63", "H102": "O98 0.97", "Si113": "H114 1.51, C123 1.86, C119 1.86, C115 1.87", "H114": "Si113 1.51"}, "bader_charges_e": {"O98": -1.5, "H102": 0.67, "Si113": 2.75, "H114": -0.68, "sum over the atoms from the gas": 0.04}, "gap_eV": {"r²SCAN+rVV10": 6.4, "HSE06-D3(BJ)": 7.21}, "dipole_e_Å": 0.13}, {"state": "the saddle", "is": "a saddle", "energy_eV": 1.17, "lengths_Å": {"H102–H114": 0.88, "Si113–O98": 2.19, "O98–H102": 1.41, "Si113–H114": 1.74}, "angles_deg": {"O98–H102–H114": 154, "Si113–H114–H102": 82, "H102–O98–Si113": 56, "H114–Si113–O98": 68}, "imaginary_wavenumber_per_cm": 780, "bonded_neighbours_Å": {"O98": "Si74 1.61, Si113 2.19", "H102": "H114 0.88, Si113 1.83", "Si113": "H114 1.74, H102 1.83, C123 1.85, C115 1.85, C119 1.88, O98 2.19", "H114": "H102 0.88, Si113 1.74"}, "bader_charges_e": {"O98": -1.52, "H102": 0.34, "Si113": 2.79, "H114": -0.4}, "gap_eV": {"r²SCAN+rVV10": 5.79, "HSE06-D3(BJ)": 6.57}, "dipole_e_Å": 0.3}, {"state": "the path's end", "is": "a minimum", "energy_eV": -1.44, "lengths_Å": {"H102–H114": 0.75, "Si113–O98": 1.67, "O98–H102": 5.96, "Si113–H114": 5.93}, "bonded_neighbours_Å": {"O98": "Si74 1.61, Si113 1.67", "H102": "H114 0.75", "Si113": "O98 1.67, C119 1.86, C123 1.86, C115 1.86", "H114": "H102 0.75"}, "bader_charges_e": {"O98": -1.64, "H102": 0.0, "Si113": 2.9, "H114": 0.0}, "gap_eV": {"r²SCAN+rVV10": 6.07, "HSE06-D3(BJ)": 6.92}, "dipole_e_Å": 0.11}, {"state": "the surface after the step", "is": "a minimum", "lengths_Å": {"Si113–O98": 1.67}, "bonded_neighbours_Å": {"O98": "Si74 1.61, Si113 1.67", "Si113": "O98 1.67, C119 1.86, C123 1.86, C115 1.86"}, "bader_charges_e": {"O98": -1.64, "Si113": 2.9}, "gap_eV": {"r²SCAN+rVV10": 6.02, "HSE06-D3(BJ)": 6.86}, "band_edges_from_the_vacuum_eV": {"r²SCAN+rVV10": {"highest_filled": -7.39, "lowest_empty": -1.36}, "HSE06-D3(BJ)": {"highest_filled": -8.06, "lowest_empty": -1.19}}, "dipole_e_Å": 0.1}, {"state": "the leaving gas", "is": "a molecule of H₂", "lengths_Å": {"H102–H114": 0.74}, "stiff_vibrations_per_cm": [4384], "bonded_neighbours_Å": {"H102": "H114 0.74", "H114": "H102 0.74"}, "bader_charges_e": {"H102": 0.0, "H114": 0.0}, "homo_lumo_gap_eV": {"r²SCAN+rVV10": 10.86, "HSE06-D3(BJ)": 11.46}}]}, "structures": {"about": "Positions in Å of the reacting groups and the atoms that hold them, with the vacuum along +z. The slab is periodic in its plane, so two bonded atoms may be printed a cell apart. The minima and saddles are r²SCAN+rVV10's.", "the path's start": "Si74 1.17 10.63 12.37; O98 1.32 11.42 13.78; H102 1.23 10.92 14.61; Si113 -0.43 9.85 16.41; H114 1.01 10.01 15.98; C115 -1.32 11.45 16.02; H116 -0.87 12.30 16.54; H117 -2.37 11.39 16.32; H118 -1.30 11.66 14.95; C119 -0.40 9.52 18.25; H120 0.09 10.33 18.80; H121 0.14 8.60 18.47; H122 -1.42 9.42 18.64; C123 -1.14 8.42 15.46; H124 -2.20 8.29 15.73; H125 -1.10 8.60 14.39; H126 -0.61 7.49 15.68", "the saddle": "Si74 1.15 10.66 12.42; O98 1.21 11.39 13.85; H102 2.18 11.22 14.86; Si113 0.74 10.72 15.88; H114 2.44 11.06 15.68; C115 -0.44 12.15 15.97; H116 0.08 13.09 16.12; H117 -1.11 12.00 16.83; H118 -1.04 12.22 15.06; C119 1.30 10.42 17.65; H120 1.74 11.31 18.11; H121 2.04 9.61 17.72; H122 0.44 10.13 18.26; C123 0.15 9.08 15.26; H124 -0.41 8.59 16.06; H125 -0.48 9.15 14.38; H126 1.00 8.43 15.01", "the path's end": "Si74 1.16 10.61 12.39; O98 1.22 11.27 13.85; H102 2.53 5.51 14.68; Si113 0.94 10.71 15.41; H114 2.70 5.05 15.24; C115 0.29 12.16 16.37; H116 1.03 12.97 16.47; H117 0.02 11.85 17.38; H118 -0.61 12.58 15.91; C119 2.55 10.09 16.10; H120 3.29 10.90 16.15; H121 2.96 9.29 15.48; H122 2.41 9.69 17.10; C123 -0.32 9.34 15.34; H124 -0.52 8.97 16.35; H125 -1.27 9.67 14.91; H126 0.04 8.50 14.74"}, "run_times": ["search for the step's paths with the learned potential PET-MAD and D3(BJ) (126 atoms): 3,626 s on 16 vCPUs (AMD EPYC).", "first guesses at the step's saddles with the learned potential PET-MAD and D3(BJ) (126 atoms): 426 s on 16 vCPUs (AMD EPYC).", "searches for saddles and their ends with a learned potential, and not DFT, 3 runs (126 atoms): 45 to 177 s each on one shared H100.", "relaxations with a learned potential, and not DFT, 2 runs (124 to 126 atoms): 14 to 31 s each on one shared H100.", "checks of the proposed structures with the learned potential PET-MAD and D3(BJ), 2 runs (126 atoms): 59 to 282 s each on 8 vCPUs (AMD EPYC).", "search for the lowest product with the learned potential PET-MAD and D3(BJ) (126 atoms): 387 s on 16 vCPUs (Intel Xeon).", "single points of a molecule or a capped cluster in HSE06-D3(BJ), ωB97M-V, r²SCAN+rVV10, in a triple-zeta basis, in PySCF, 7 runs (2 to 20 atoms): 5 to 121 s each on 8 vCPUs (AMD EPYC, Intel Xeon).", "CCSD(T) of a molecule or a capped cluster in a triple-zeta basis, with MP2 in a quadruple-zeta one, in PySCF, 7 runs (2 to 20 atoms): 4 to 300 s each on 8 vCPUs (AMD EPYC, Intel Xeon)."]}